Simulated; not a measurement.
{"material": "amorphous Si₀.₈Al₀.₂N₁.₂₇ on GaN", "family": "amorphous insulators on GaN and silicon carbide", "design": {"channel": "GaN", "host": "Si", "guest": "Al", "share": 0.2, "nitrogen": 1}, "what": "one periodic stack of amorphous Si₀.₈Al₀.₂N₁.₂₇ and GaN(0001), with two interfaces", "formula": "Al13Ga120H18N207Si51", "method": "Quenched from the melt with the learned potential PET-MAD, and partly relaxed in r²SCAN with the channel's inner planes held. The barriers use this stack's line-up, HSE06 edges for the channel, and dielectric-dependent PBE0 edges for the vibrating glass. The channel is two mirrored halves, whose backs are capped with hydrogen and face each other across a gap.", "check_against_measurements": {"summary": "Barriers for holes were compared with 18 photoemission values from three groups, mostly of simple oxides on GaN. A change of insulator within one group's values was 0.63 eV off, against 1.03 eV for predicting no change, but among the metal oxides alone it was hardly better than predicting no change. Barriers for electrons failed the same check (1.6 eV off, no better than no change), and oxynitrides, the interface's own dipole and the other properties are unchecked.", "properties": {"barrier for holes": {"bar": "missed, with an error in a change of 0.63 eV, where 0.5 was allowed and predicting no change gives 1.03", "least_change_taken_as_resolved": "0.65 eV"}}, "failed": {"barrier for electrons": "an error in a change of 1.63 eV, against a bar of 0.50 and 1.60 for predicting no change"}}, "known_limit": "Against 12 measured cases on GaN and SiC, ten of this method's conduction edges were within about 0.8 eV, as often high as low. MgO's was about 3 eV too low, and that of an oxide of Al and Ti 1.5 eV too high. So a change in the barrier for electrons between insulators was no better than predicting none.", "caveats": ["By our own rule, a cell is partly crystallised if its cations' strongest Bragg peak is over half a perfect crystal's. Glassy ones have 0.15 to 0.4 of it, and some lie between.", "The hybrid's gaps of these glasses can miss those of real films by about 2 eV either way. Silica's is 9.9 eV against a measured 8.9 (Afanas'ev and Stesmans, 2000), and MgO's barriers on GaN are 2.3 eV for holes and 0.1 for electrons, against a measured 1.2 and 2.8 (Supardan and colleagues, 2019)."], "against_photoemission": "This very pair wasn't compared. In the check's Si₃N₄ on GaN, the barrier for holes is 0.53 eV above one group's measured value. This design may miss by another amount.", "quench_ps": 13.8, "partly_crystallised": false, "strongest_bragg_peak_of_the_cations": 0.318, "barriers_ev": {"electrons": 1.282, "holes": 0.467}, "r2scan_gap_at_one_k_point_ev": 1.12, "largest_force_left_ev_angstrom": 0.097, "structure_from_learned_potential": {"lattice_angstrom": [[9.567, 5.524, 0.0], [-9.567, 5.524, 0.0], [0.0, 0.0, 47.652]], "sites_fractional": [["Ga", 0.9929, 0.5037, 0.5876], ["Ga", 0.1757, 0.8349, 0.5929], ["Ga", 0.011, 0.0041, 0.5928], ["Ga", 0.162, 0.3316, 0.5899], ["Ga", 0.3268, 0.661, 0.5871], ["Ga", 0.3525, 0.1715, 0.5931], ["Ga", 0.4917, 0.5022, 0.5867], ["Ga", 0.6688, 0.8339, 0.5893], ["Ga", 0.5054, 0.0046, 0.5893], ["Ga", 0.6705, 0.3468, 0.5883], ["Ga", 0.8322, 0.6719, 0.5883], ["Ga", 0.8247, 0.1669, 0.5833], ["N", 0.1656, 0.6676, 0.5757], ["N", 0.3379, 0.0007, 0.5758], ["N", 0.1762, 0.1698, 0.578], ["N", 0.3239, 0.4976, 0.5735], ["N", 0.4981, 0.8304, 0.5771], ["N", 0.5007, 0.3394, 0.5753], ["N", 0.6647, 0.6703, 0.5743], ["N", 0.8372, 0.0031, 0.5771], ["N", 0.6646, 0.175, 0.5731], ["N", 0.8332, 0.5077, 0.5733], ["N", 0.0067, 0.8364, 0.5772], ["N", 0.9949, 0.333, 0.5754], ["Ga", 0.1665, 0.6681, 0.5344], ["Ga", 0.3332, 0.0002, 0.5352], ["Ga", 0.1689, 0.1668, 0.5361], ["Ga", 0.332, 0.4995, 0.5333], ["Ga", 0.5, 0.8332, 0.5347], ["Ga", 0.4991, 0.3328, 0.5345], ["Ga", 0.6669, 0.6669, 0.5339], ["Ga", 0.8348, 0.9992, 0.5345], ["Ga", 0.6652, 0.1679, 0.533], ["Ga", 0.8328, 0.5007, 0.5335], ["Ga", 0.0018, 0.8339, 0.5357], ["Ga", 0.001, 0.3345, 0.5339], ["N", 0.0, 0.5, 0.5209], ["N", 0.1667, 0.8333, 0.5209], ["N", 0.0, 0.0, 0.5209], ["N", 0.1667, 0.3333, 0.5209], ["N", 0.3333, 0.6667, 0.5209], ["N", 0.3333, 0.1667, 0.5209], ["N", 0.5, 0.5, 0.5209], ["N", 0.6667, 0.8333, 0.5209], ["N", 0.5, 0.0, 0.5209], ["N", 0.6667, 0.3333, 0.5209], ["N", 0.8333, 0.6667, 0.5209], ["N", 0.8333, 0.1667, 0.5209], ["Ga", 0.0, 0.5, 0.4798], ["Ga", 0.1667, 0.8333, 0.4798], ["Ga", 0.0, 0.0, 0.4798], ["Ga", 0.1667, 0.3333, 0.4798], ["Ga", 0.3333, 0.6667, 0.4798], ["Ga", 0.3333, 0.1667, 0.4798], ["Ga", 0.5, 0.5, 0.4798], ["Ga", 0.6667, 0.8333, 0.4798], ["Ga", 0.5, 0.0, 0.4798], ["Ga", 0.6667, 0.3333, 0.4798], ["Ga", 0.8333, 0.6667, 0.4798], ["Ga", 0.8333, 0.1667, 0.4798], ["N", 0.1667, 0.6667, 0.4664], ["N", 0.3333, 1.0, 0.4664], ["N", 0.1667, 0.1667, 0.4664], ["N", 0.3333, 0.5, 0.4664], ["N", 0.5, 0.8333, 0.4664], ["N", 0.5, 0.3333, 0.4664], ["N", 0.6667, 0.6667, 0.4664], ["N", 0.8333, 1.0, 0.4664], ["N", 0.6667, 0.1667, 0.4664], ["N", 0.8333, 0.5, 0.4664], ["N", 0.0, 0.8333, 0.4664], ["N", 1.0, 0.3333, 0.4664], ["Ga", 0.1667, 0.6667, 0.4253], ["Ga", 0.3333, 1.0, 0.4253], ["Ga", 0.1667, 0.1667, 0.4253], ["Ga", 0.3333, 0.5, 0.4253], ["Ga", 0.5, 0.8333, 0.4253], ["Ga", 0.5, 0.3333, 0.4253], ["Ga", 0.6667, 0.6667, 0.4253], ["Ga", 0.8333, 1.0, 0.4253], ["Ga", 0.6667, 0.1667, 0.4253], ["Ga", 0.8333, 0.5, 0.4253], ["Ga", 0.0, 0.8333, 0.4253], ["Ga", 1.0, 0.3333, 0.4253], ["N", 0.0, 0.5, 0.4119], ["N", 0.1667, 0.8333, 0.4119], ["N", 0.0, 0.0, 0.4119], ["N", 0.1667, 0.3333, 0.4119], ["N", 0.3333, 0.6667, 0.4119], ["N", 0.3333, 0.1667, 0.4119], ["N", 0.5, 0.5, 0.4119], ["N", 0.6667, 0.8333, 0.4119], ["N", 0.5, 0.0, 0.4119], ["N", 0.6667, 0.3333, 0.4119], ["N", 0.8333, 0.6667, 0.4119], ["N", 0.8333, 0.1667, 0.4119], ["Ga", 0.0, 0.5, 0.3708], ["Ga", 0.1667, 0.8333, 0.3708], ["Ga", 0.0, 0.0, 0.3708], ["Ga", 0.1667, 0.3333, 0.3708], ["Ga", 0.3333, 0.6667, 0.3708], ["Ga", 0.3333, 0.1667, 0.3708], ["Ga", 0.5, 0.5, 0.3708], ["Ga", 0.6667, 0.8333, 0.3708], ["Ga", 0.5, 0.0, 0.3708], ["Ga", 0.6667, 0.3333, 0.3708], ["Ga", 0.8333, 0.6667, 0.3708], ["Ga", 0.8333, 0.1667, 0.3708], ["N", 0.1667, 0.6667, 0.3574], ["N", 0.3333, 1.0, 0.3574], ["N", 0.1667, 0.1667, 0.3574], ["N", 0.3333, 0.5, 0.3574], ["N", 0.5, 0.8333, 0.3574], ["N", 0.5, 0.3333, 0.3574], ["N", 0.6667, 0.6667, 0.3574], ["N", 0.8333, 1.0, 0.3574], ["N", 0.6667, 0.1667, 0.3574], ["N", 0.8333, 0.5, 0.3574], ["N", 0.0, 0.8333, 0.3574], ["N", 1.0, 0.3333, 0.3574], ["H", 0.3333, 1.0, 0.336], ["H", 0.1667, 0.1667, 0.336], ["H", 0.3333, 0.5, 0.336], ["H", 0.5, 0.8333, 0.336], ["H", 0.6667, 0.6667, 0.336], ["H", 0.6667, 0.1667, 0.336], ["H", 0.8333, 0.5, 0.336], ["H", 0.0, 0.8333, 0.336], ["H", 1.0, 0.3333, 0.336], ["Ga", 0.997, 0.4931, 0.001], ["Ga", 0.1693, 0.8358, 0.0003], ["Ga", 0.9975, 0.9946, 0.0014], ["Ga", 0.1691, 0.333, 0.9997], ["Ga", 0.3317, 0.6647, 0.0007], ["Ga", 0.3404, 0.1672, 0.9977], ["Ga", 0.5036, 0.5064, 0.9966], ["Ga", 0.6686, 0.8329, 0.0006], ["Ga", 0.4996, 0.9966, 0.9975], ["Ga", 0.6679, 0.3359, 0.0009], ["Ga", 0.8422, 0.6655, 0.0002], ["Ga", 0.836, 0.1635, 0.0002], ["N", 0.1643, 0.6648, 0.0129], ["N", 0.3373, 0.0008, 0.0132], ["N", 0.1706, 0.1649, 0.0116], ["N", 0.3363, 0.5002, 0.0134], ["N", 0.4995, 0.8318, 0.0134], ["N", 0.4992, 0.3378, 0.0123], ["N", 0.6719, 0.666, 0.0122], ["N", 0.8319, 0.9979, 0.015], ["N", 0.6657, 0.164, 0.0118], ["N", 0.8342, 0.4962, 0.0151], ["N", 0.0049, 0.8326, 0.0152], ["N", 0.0016, 0.3302, 0.0144], ["Ga", 0.1662, 0.6665, 0.0544], ["Ga", 0.3342, 0.0004, 0.0541], ["Ga", 0.1677, 0.1666, 0.0536], ["Ga", 0.3342, 0.4999, 0.0542], ["Ga", 0.5001, 0.8338, 0.0543], ["Ga", 0.4993, 0.3344, 0.0537], ["Ga", 0.6671, 0.666, 0.0537], ["Ga", 0.833, 0.9998, 0.0551], ["Ga", 0.6663, 0.1658, 0.0537], ["Ga", 0.8336, 0.4997, 0.0551], ["Ga", 0.0006, 0.833, 0.0551], ["Ga", 0.0003, 0.3328, 0.0548], ["N", 0.0, 0.5, 0.0679], ["N", 0.1667, 0.8333, 0.0679], ["N", 0.0, 0.0, 0.0679], ["N", 0.1667, 0.3333, 0.0679], ["N", 0.3333, 0.6667, 0.0679], ["N", 0.3333, 0.1667, 0.0679], ["N", 0.5, 0.5, 0.0679], ["N", 0.6667, 0.8333, 0.0679], ["N", 0.5, 0.0, 0.0679], ["N", 0.6667, 0.3333, 0.0679], ["N", 0.8333, 0.6667, 0.0679], ["N", 0.8333, 0.1667, 0.0679], ["Ga", 0.0, 0.5, 0.109], ["Ga", 0.1667, 0.8333, 0.109], ["Ga", 0.0, 0.0, 0.109], ["Ga", 0.1667, 0.3333, 0.109], ["Ga", 0.3333, 0.6667, 0.109], ["Ga", 0.3333, 0.1667, 0.109], ["Ga", 0.5, 0.5, 0.109], ["Ga", 0.6667, 0.8333, 0.109], ["Ga", 0.5, 0.0, 0.109], ["Ga", 0.6667, 0.3333, 0.109], ["Ga", 0.8333, 0.6667, 0.109], ["Ga", 0.8333, 0.1667, 0.109], ["N", 0.1667, 0.6667, 0.1224], ["N", 0.3333, 1.0, 0.1224], ["N", 0.1667, 0.1667, 0.1224], ["N", 0.3333, 0.5, 0.1224], ["N", 0.5, 0.8333, 0.1224], ["N", 0.5, 0.3333, 0.1224], ["N", 0.6667, 0.6667, 0.1224], ["N", 0.8333, 1.0, 0.1224], ["N", 0.6667, 0.1667, 0.1224], ["N", 0.8333, 0.5, 0.1224], ["N", 0.0, 0.8333, 0.1224], ["N", 1.0, 0.3333, 0.1224], ["Ga", 0.1667, 0.6667, 0.1635], ["Ga", 0.3333, 1.0, 0.1635], ["Ga", 0.1667, 0.1667, 0.1635], ["Ga", 0.3333, 0.5, 0.1635], ["Ga", 0.5, 0.8333, 0.1635], ["Ga", 0.5, 0.3333, 0.1635], ["Ga", 0.6667, 0.6667, 0.1635], ["Ga", 0.8333, 1.0, 0.1635], ["Ga", 0.6667, 0.1667, 0.1635], ["Ga", 0.8333, 0.5, 0.1635], ["Ga", 0.0, 0.8333, 0.1635], ["Ga", 1.0, 0.3333, 0.1635], ["N", 0.0, 0.5, 0.1769], ["N", 0.1667, 0.8333, 0.1769], ["N", 0.0, 0.0, 0.1769], ["N", 0.1667, 0.3333, 0.1769], ["N", 0.3333, 0.6667, 0.1769], ["N", 0.3333, 0.1667, 0.1769], ["N", 0.5, 0.5, 0.1769], ["N", 0.6667, 0.8333, 0.1769], ["N", 0.5, 0.0, 0.1769], ["N", 0.6667, 0.3333, 0.1769], ["N", 0.8333, 0.6667, 0.1769], ["N", 0.8333, 0.1667, 0.1769], ["Ga", 0.0, 0.5, 0.218], ["Ga", 0.1667, 0.8333, 0.218], ["Ga", 0.0, 0.0, 0.218], ["Ga", 0.1667, 0.3333, 0.218], ["Ga", 0.3333, 0.6667, 0.218], ["Ga", 0.3333, 0.1667, 0.218], ["Ga", 0.5, 0.5, 0.218], ["Ga", 0.6667, 0.8333, 0.218], ["Ga", 0.5, 0.0, 0.218], ["Ga", 0.6667, 0.3333, 0.218], ["Ga", 0.8333, 0.6667, 0.218], ["Ga", 0.8333, 0.1667, 0.218], ["N", 0.1667, 0.6667, 0.2314], ["N", 0.3333, 1.0, 0.2314], ["N", 0.1667, 0.1667, 0.2314], ["N", 0.3333, 0.5, 0.2314], ["N", 0.5, 0.8333, 0.2314], ["N", 0.5, 0.3333, 0.2314], ["N", 0.6667, 0.6667, 0.2314], ["N", 0.8333, 1.0, 0.2314], ["N", 0.6667, 0.1667, 0.2314], ["N", 0.8333, 0.5, 0.2314], ["N", 0.0, 0.8333, 0.2314], ["N", 1.0, 0.3333, 0.2314], ["H", 0.3333, 1.0, 0.2529], ["H", 0.1667, 0.1667, 0.2529], ["H", 0.3333, 0.5, 0.2529], ["H", 0.5, 0.8333, 0.2529], ["H", 0.6667, 0.6667, 0.2529], ["H", 0.6667, 0.1667, 0.2529], ["H", 0.8333, 0.5, 0.2529], ["H", 0.0, 0.8333, 0.2529], ["H", 1.0, 0.3333, 0.2529], ["N", 0.5437, 0.0636, 0.8664], ["N", 0.0526, 0.3515, 0.7885], ["Si", 0.864, 0.2627, 0.7926], ["Si", 0.8322, 0.2051, 0.6746], ["Si", 0.4164, 0.3486, 0.7492], ["N", 0.6396, 0.9526, 0.7206], ["N", 0.1723, 0.7346, 0.6853], ["Al", 0.6609, 0.3116, 0.6991], ["N", 0.1152, 0.2127, 0.882], ["Al", 0.9731, 0.6313, 0.7892], ["Si", 0.8577, 0.8344, 0.9013], ["N", 0.5768, 0.666, 0.7626], ["Si", 0.6348, 0.642, 0.6382], ["N", 0.9693, 0.5078, 0.6271], ["Si", 0.1505, 0.3777, 0.8922], ["N", 0.9856, 0.4698, 0.9592], ["N", 0.8354, 0.6825, 0.7701], ["N", 0.1068, 0.7748, 0.8623], ["N", 0.16, 0.6623, 0.7831], ["Si", 0.4805, 0.4093, 0.8668], ["N", 0.594, 0.4172, 0.7592], ["Al", 0.7912, 0.9422, 0.8474], ["Si", 0.4065, 0.6437, 0.8912], ["Si", 0.618, 0.9408, 0.6474], ["N", 0.1257, 0.648, 0.909], ["N", 0.6024, 0.8442, 0.8457], ["Al", 0.5379, 0.7966, 0.7478], ["N", 0.3199, 0.9864, 0.9075], ["Si", 0.7418, 0.1282, 0.7339], ["N", 0.1121, 0.0204, 0.8388], ["N", 0.0241, 0.9957, 0.6327], ["N", 0.3687, 0.2295, 0.8667], ["N", 0.6451, 0.4795, 0.8704], ["Si", 0.4768, 0.45, 0.688], ["N", 0.0436, 0.7838, 0.7224], ["N", 0.5346, 0.1551, 0.7818], ["N", 0.3421, 0.3925, 0.7772], ["Si", 0.2732, 0.7707, 0.6543], ["N", 0.6576, 0.2277, 0.7344], ["N", 0.8773, 0.1575, 0.9612], ["N", 0.2519, 0.6158, 0.641], ["Al", 0.8139, 0.964, 0.705], ["N", 0.2958, 0.4941, 0.9104], ["Al", 0.2116, 0.012, 0.6454], ["Si", 0.5287, 0.6766, 0.8362], ["N", 0.8895, 0.9383, 0.74], ["N", 0.6829, 0.3531, 0.6282], ["Si", 0.0285, 0.9795, 0.808], ["N", 0.352, 0.1783, 0.738], ["N", 0.8362, 0.1087, 0.8638], ["Si", 0.9076, 0.7914, 0.7382], ["N", 0.7927, 0.3323, 0.869], ["N", 0.5967, 0.0503, 0.625], ["Si", 0.0792, 0.4598, 0.6418], ["N", 0.8955, 0.6589, 0.9625], ["N", 0.7298, 0.6951, 0.9172], ["Si", 0.3348, 0.9886, 0.944], ["Si", 0.7263, 0.1721, 0.8546], ["Si", 0.4647, 0.8676, 0.7038], ["N", 0.6183, 0.587, 0.6722], ["N", 0.4867, 0.5413, 0.9565], ["N", 0.4674, 0.9594, 0.9562], ["N", 0.9934, 0.3646, 0.6721], ["N", 0.9483, 0.9383, 0.964], ["Si", 0.6108, 0.6911, 0.9373], ["Si", 0.3194, 0.4999, 0.6427], ["N", 0.7811, 0.6338, 0.627], ["N", 0.834, 0.4019, 0.7833], ["Al", 0.9493, 0.4395, 0.8931], ["N", 0.7923, 0.039, 0.6631], ["N", 0.8578, 0.5672, 0.678], ["Al", 0.1732, 0.6586, 0.8718], ["N", 0.379, 0.6236, 0.811], ["Si", 0.8232, 0.5099, 0.6405], ["Si", 0.6665, 0.3145, 0.7683], ["Si", 0.3564, 0.1546, 0.7028], ["N", 0.408, 0.7071, 0.7191], ["Si", 0.9001, 0.0298, 0.7699], ["Al", 0.2465, 0.4777, 0.8379], ["Si", 0.4415, 0.119, 0.8866], ["Si", 0.3296, 0.53, 0.7124], ["N", 0.0749, 0.1106, 0.7835], ["N", 0.5133, 0.7493, 0.9168], ["Al", 0.0973, 0.4958, 0.759], ["N", 0.8505, 0.8496, 0.6807], ["N", 0.6781, 0.2075, 0.6722], ["Si", 0.8422, 0.9938, 0.949], ["Si", 0.011, 0.8376, 0.8501], ["Al", 0.1497, 0.6549, 0.9463], ["Si", 0.7908, 0.739, 0.8014], ["Si", 0.5417, 0.2651, 0.9428], ["Si", 0.5733, 0.1884, 0.6405], ["N", 0.8609, 0.9941, 0.9132], ["Si", 0.5491, 0.0281, 0.7996], ["N", 0.7218, 0.1434, 0.8169], ["N", 0.8317, 0.479, 0.9128], ["N", 0.8707, 0.8451, 0.8647], ["N", 0.6877, 0.8286, 0.632], ["N", 0.1717, 0.8486, 0.958], ["Si", 0.9378, 0.1395, 0.8927], ["N", 0.4323, 0.5435, 0.8617], ["N", 0.682, 0.3712, 0.9614], ["Si", 0.4706, 0.562, 0.7891], ["N", 0.8455, 0.9203, 0.8022], ["N", 0.1614, 0.3718, 0.628], ["N", 0.6573, 0.8493, 0.9597], ["N", 0.9765, 0.4938, 0.7244], ["N", 0.1688, 0.4331, 0.7276], ["Si", 0.9966, 0.8257, 0.9491], ["Si", 0.7802, 0.6725, 0.6863], ["N", 0.2229, 0.0258, 0.6852], ["N", 0.3607, 0.7403, 0.8699], ["Al", 0.143, 0.8262, 0.9001], ["N", 0.9613, 0.7778, 0.8143], ["Si", 0.8692, 0.935, 0.6495], ["Si", 0.4741, 0.8921, 0.8532], ["N", 0.4059, 0.9031, 0.8211], ["Si", 0.0074, 0.6279, 0.702], ["N", 0.3881, 0.155, 0.9583], ["N", 0.3244, 0.6671, 0.959], ["Si", 0.3369, 0.7642, 0.7962], ["N", 0.8784, 0.194, 0.7101], ["N", 0.62, 0.6263, 0.814], ["N", 0.8184, 0.1283, 0.7658], ["N", 0.4412, 0.4657, 0.7228], ["Si", 0.1706, 0.2887, 0.7935], ["N", 0.1233, 0.4708, 0.8651], ["Si", 0.4859, 0.8218, 0.9467], ["Si", 0.2026, 0.8813, 0.7043], ["N", 0.9923, 0.3072, 0.9115], ["Si", 0.8419, 0.4988, 0.9475], ["N", 0.3969, 0.15, 0.6321], ["N", 0.4802, 0.8799, 0.7744], ["N", 0.338, 0.4705, 0.6775], ["N", 0.2162, 0.304, 0.8282], ["Si", 0.2009, 0.1859, 0.854], ["Si", 0.0032, 0.3194, 0.9489], ["Al", 0.4513, 0.0837, 0.7475], ["N", 0.2172, 0.8534, 0.6322], ["N", 0.5593, 0.2532, 0.9082], ["N", 0.4711, 0.5457, 0.6245], ["N", 0.3777, 0.9579, 0.7175], ["Si", 0.32, 0.5075, 0.947], ["N", 0.4617, 0.8619, 0.6674], ["N", 0.4932, 0.3011, 0.6884], ["Si", 0.7033, 0.392, 0.8892], ["Si", 0.6707, 0.5901, 0.7505], ["Si", 0.0182, 0.377, 0.7087], ["N", 0.0097, 0.8535, 0.9143], ["N", 0.7628, 0.6609, 0.7213], ["N", 0.1713, 0.3671, 0.96]]}, "structure_after_r2scan": {"lattice_angstrom": [[9.567, 5.524, 0.0], [-9.567, 5.524, 0.0], [0.0, 0.0, 47.652]], "sites_fractional": [["Ga", 0.9926, 0.503, 0.5879], ["Ga", 0.1752, 0.8338, 0.5931], ["Ga", 0.0098, 0.0029, 0.593], ["Ga", 0.1614, 0.331, 0.5899], ["Ga", 0.3284, 0.6613, 0.5858], ["Ga", 0.3514, 0.1702, 0.5935], ["Ga", 0.4912, 0.5014, 0.587], ["Ga", 0.6689, 0.8333, 0.5895], ["Ga", 0.5048, 0.0038, 0.5894], ["Ga", 0.6701, 0.3455, 0.5885], ["Ga", 0.8315, 0.6706, 0.5887], ["Ga", 0.8253, 0.1667, 0.5832], ["N", 0.1655, 0.6669, 0.5758], ["N", 0.3372, 0.9998, 0.5759], ["N", 0.1753, 0.1688, 0.5782], ["N", 0.324, 0.4964, 0.5733], ["N", 0.4996, 0.8311, 0.5768], ["N", 0.5002, 0.3386, 0.5755], ["N", 0.6642, 0.6694, 0.5744], ["N", 0.8368, 0.0022, 0.5771], ["N", 0.6645, 0.1743, 0.5733], ["N", 0.8328, 0.5069, 0.5735], ["N", 0.0057, 0.8352, 0.5773], ["N", 0.9952, 0.3333, 0.5753], ["Ga", 0.1661, 0.668, 0.5344], ["Ga", 0.3331, 0.0001, 0.5354], ["Ga", 0.1689, 0.1666, 0.5362], ["Ga", 0.332, 0.499, 0.5333], ["Ga", 0.5004, 0.8337, 0.5346], ["Ga", 0.4989, 0.3327, 0.5347], ["Ga", 0.6668, 0.6667, 0.5341], ["Ga", 0.8349, 0.9991, 0.5346], ["Ga", 0.6652, 0.168, 0.5332], ["Ga", 0.8326, 0.5007, 0.5336], ["Ga", 0.0017, 0.8337, 0.5358], ["Ga", 0.001, 0.3346, 0.534], ["N", 0.0, 0.5, 0.5209], ["N", 0.1667, 0.8333, 0.5209], ["N", 0.0, 0.0, 0.5209], ["N", 0.1667, 0.3333, 0.5209], ["N", 0.3333, 0.6667, 0.5209], ["N", 0.3333, 0.1667, 0.5209], ["N", 0.5, 0.5, 0.5209], ["N", 0.6667, 0.8333, 0.5209], ["N", 0.5, 0.0, 0.5209], ["N", 0.6667, 0.3333, 0.5209], ["N", 0.8333, 0.6667, 0.5209], ["N", 0.8333, 0.1667, 0.5209], ["Ga", 0.0, 0.5, 0.4798], ["Ga", 0.1667, 0.8333, 0.4798], ["Ga", 0.0, 0.0, 0.4798], ["Ga", 0.1667, 0.3333, 0.4798], ["Ga", 0.3333, 0.6667, 0.4798], ["Ga", 0.3333, 0.1667, 0.4798], ["Ga", 0.5, 0.5, 0.4798], ["Ga", 0.6667, 0.8333, 0.4798], ["Ga", 0.5, 0.0, 0.4798], ["Ga", 0.6667, 0.3333, 0.4798], ["Ga", 0.8333, 0.6667, 0.4798], ["Ga", 0.8333, 0.1667, 0.4798], ["N", 0.1667, 0.6667, 0.4664], ["N", 0.3333, 1.0, 0.4664], ["N", 0.1667, 0.1667, 0.4664], ["N", 0.3333, 0.5, 0.4664], ["N", 0.5, 0.8333, 0.4664], ["N", 0.5, 0.3333, 0.4664], ["N", 0.6667, 0.6667, 0.4664], ["N", 0.8333, 1.0, 0.4664], ["N", 0.6667, 0.1667, 0.4664], ["N", 0.8333, 0.5, 0.4664], ["N", 0.0, 0.8333, 0.4664], ["N", 1.0, 0.3333, 0.4664], ["Ga", 0.1667, 0.6667, 0.4253], ["Ga", 0.3333, 1.0, 0.4253], ["Ga", 0.1667, 0.1667, 0.4253], ["Ga", 0.3333, 0.5, 0.4253], ["Ga", 0.5, 0.8333, 0.4253], ["Ga", 0.5, 0.3333, 0.4253], ["Ga", 0.6667, 0.6667, 0.4253], ["Ga", 0.8333, 1.0, 0.4253], ["Ga", 0.6667, 0.1667, 0.4253], ["Ga", 0.8333, 0.5, 0.4253], ["Ga", 0.0, 0.8333, 0.4253], ["Ga", 1.0, 0.3333, 0.4253], ["N", 0.0, 0.5, 0.4119], ["N", 0.1667, 0.8333, 0.4119], ["N", 0.0, 0.0, 0.4119], ["N", 0.1667, 0.3333, 0.4119], ["N", 0.3333, 0.6667, 0.4119], ["N", 0.3333, 0.1667, 0.4119], ["N", 0.5, 0.5, 0.4119], ["N", 0.6667, 0.8333, 0.4119], ["N", 0.5, 0.0, 0.4119], ["N", 0.6667, 0.3333, 0.4119], ["N", 0.8333, 0.6667, 0.4119], ["N", 0.8333, 0.1667, 0.4119], ["Ga", 0.0, 0.5, 0.3708], ["Ga", 0.1667, 0.8333, 0.3708], ["Ga", 0.0, 0.0, 0.3708], ["Ga", 0.1667, 0.3333, 0.3708], ["Ga", 0.3333, 0.6667, 0.3708], ["Ga", 0.3333, 0.1667, 0.3708], ["Ga", 0.5, 0.5, 0.3708], ["Ga", 0.6667, 0.8333, 0.3708], ["Ga", 0.5, 0.0, 0.3708], ["Ga", 0.6667, 0.3333, 0.3708], ["Ga", 0.8333, 0.6667, 0.3708], ["Ga", 0.8333, 0.1667, 0.3708], ["N", 0.1667, 0.6667, 0.3574], ["N", 0.3333, 1.0, 0.3574], ["N", 0.1667, 0.1667, 0.3574], ["N", 0.3333, 0.5, 0.3574], ["N", 0.5, 0.8333, 0.3574], ["N", 0.5, 0.3333, 0.3574], ["N", 0.6667, 0.6667, 0.3574], ["N", 0.8333, 1.0, 0.3574], ["N", 0.6667, 0.1667, 0.3574], ["N", 0.8333, 0.5, 0.3574], ["N", 0.0, 0.8333, 0.3574], ["N", 1.0, 0.3333, 0.3574], ["H", 0.3333, 1.0, 0.336], ["H", 0.1667, 0.1667, 0.336], ["H", 0.3333, 0.5, 0.336], ["H", 0.5, 0.8333, 0.336], ["H", 0.6667, 0.6667, 0.336], ["H", 0.6667, 0.1667, 0.336], ["H", 0.8333, 0.5, 0.336], ["H", 0.0, 0.8333, 0.336], ["H", 1.0, 0.3333, 0.336], ["Ga", 0.9959, 0.4924, 0.0008], ["Ga", 0.1682, 0.8358, 0.0003], ["Ga", 0.9961, 0.9939, 0.0013], ["Ga", 0.1679, 0.3324, 0.9997], ["Ga", 0.3305, 0.6639, 0.0009], ["Ga", 0.3406, 0.1671, 0.9978], ["Ga", 0.5022, 0.5062, 0.9967], ["Ga", 0.6678, 0.8325, 0.0006], ["Ga", 0.4982, 0.9955, 0.9976], ["Ga", 0.6671, 0.3359, 0.0006], ["Ga", 0.8414, 0.6645, 0.0001], ["Ga", 0.835, 0.1629, 0.0002], ["N", 0.1635, 0.6647, 0.0129], ["N", 0.3366, 0.0004, 0.0132], ["N", 0.1699, 0.1644, 0.0115], ["N", 0.3351, 0.4997, 0.0135], ["N", 0.4987, 0.8312, 0.0134], ["N", 0.4991, 0.3377, 0.0123], ["N", 0.6714, 0.6659, 0.0121], ["N", 0.8309, 0.9975, 0.015], ["N", 0.6648, 0.1638, 0.0117], ["N", 0.8337, 0.4959, 0.0149], ["N", 0.0037, 0.832, 0.0151], ["N", 0.0006, 0.3299, 0.0144], ["Ga", 0.1659, 0.6666, 0.0543], ["Ga", 0.3341, 0.0004, 0.0541], ["Ga", 0.1677, 0.1665, 0.0536], ["Ga", 0.3341, 0.4998, 0.0542], ["Ga", 0.5, 0.8337, 0.0543], ["Ga", 0.4993, 0.3344, 0.0537], ["Ga", 0.6671, 0.666, 0.0537], ["Ga", 0.8329, 0.9997, 0.0551], ["Ga", 0.6661, 0.1658, 0.0536], ["Ga", 0.8335, 0.4997, 0.055], ["Ga", 0.0004, 0.8329, 0.055], ["Ga", 0.0001, 0.3328, 0.0548], ["N", 0.0, 0.5, 0.0679], ["N", 0.1667, 0.8333, 0.0679], ["N", 0.0, 0.0, 0.0679], ["N", 0.1667, 0.3333, 0.0679], ["N", 0.3333, 0.6667, 0.0679], ["N", 0.3333, 0.1667, 0.0679], ["N", 0.5, 0.5, 0.0679], ["N", 0.6667, 0.8333, 0.0679], ["N", 0.5, 0.0, 0.0679], ["N", 0.6667, 0.3333, 0.0679], ["N", 0.8333, 0.6667, 0.0679], ["N", 0.8333, 0.1667, 0.0679], ["Ga", 0.0, 0.5, 0.109], ["Ga", 0.1667, 0.8333, 0.109], ["Ga", 0.0, 0.0, 0.109], ["Ga", 0.1667, 0.3333, 0.109], ["Ga", 0.3333, 0.6667, 0.109], ["Ga", 0.3333, 0.1667, 0.109], ["Ga", 0.5, 0.5, 0.109], ["Ga", 0.6667, 0.8333, 0.109], ["Ga", 0.5, 0.0, 0.109], ["Ga", 0.6667, 0.3333, 0.109], ["Ga", 0.8333, 0.6667, 0.109], ["Ga", 0.8333, 0.1667, 0.109], ["N", 0.1667, 0.6667, 0.1224], ["N", 0.3333, 1.0, 0.1224], ["N", 0.1667, 0.1667, 0.1224], ["N", 0.3333, 0.5, 0.1224], ["N", 0.5, 0.8333, 0.1224], ["N", 0.5, 0.3333, 0.1224], ["N", 0.6667, 0.6667, 0.1224], ["N", 0.8333, 1.0, 0.1224], ["N", 0.6667, 0.1667, 0.1224], ["N", 0.8333, 0.5, 0.1224], ["N", 0.0, 0.8333, 0.1224], ["N", 1.0, 0.3333, 0.1224], ["Ga", 0.1667, 0.6667, 0.1635], ["Ga", 0.3333, 1.0, 0.1635], ["Ga", 0.1667, 0.1667, 0.1635], ["Ga", 0.3333, 0.5, 0.1635], ["Ga", 0.5, 0.8333, 0.1635], ["Ga", 0.5, 0.3333, 0.1635], ["Ga", 0.6667, 0.6667, 0.1635], ["Ga", 0.8333, 1.0, 0.1635], ["Ga", 0.6667, 0.1667, 0.1635], ["Ga", 0.8333, 0.5, 0.1635], ["Ga", 0.0, 0.8333, 0.1635], ["Ga", 1.0, 0.3333, 0.1635], ["N", 0.0, 0.5, 0.1769], ["N", 0.1667, 0.8333, 0.1769], ["N", 0.0, 0.0, 0.1769], ["N", 0.1667, 0.3333, 0.1769], ["N", 0.3333, 0.6667, 0.1769], ["N", 0.3333, 0.1667, 0.1769], ["N", 0.5, 0.5, 0.1769], ["N", 0.6667, 0.8333, 0.1769], ["N", 0.5, 0.0, 0.1769], ["N", 0.6667, 0.3333, 0.1769], ["N", 0.8333, 0.6667, 0.1769], ["N", 0.8333, 0.1667, 0.1769], ["Ga", 0.0, 0.5, 0.218], ["Ga", 0.1667, 0.8333, 0.218], ["Ga", 0.0, 0.0, 0.218], ["Ga", 0.1667, 0.3333, 0.218], ["Ga", 0.3333, 0.6667, 0.218], ["Ga", 0.3333, 0.1667, 0.218], ["Ga", 0.5, 0.5, 0.218], ["Ga", 0.6667, 0.8333, 0.218], ["Ga", 0.5, 0.0, 0.218], ["Ga", 0.6667, 0.3333, 0.218], ["Ga", 0.8333, 0.6667, 0.218], ["Ga", 0.8333, 0.1667, 0.218], ["N", 0.1667, 0.6667, 0.2314], ["N", 0.3333, 1.0, 0.2314], ["N", 0.1667, 0.1667, 0.2314], ["N", 0.3333, 0.5, 0.2314], ["N", 0.5, 0.8333, 0.2314], ["N", 0.5, 0.3333, 0.2314], ["N", 0.6667, 0.6667, 0.2314], ["N", 0.8333, 1.0, 0.2314], ["N", 0.6667, 0.1667, 0.2314], ["N", 0.8333, 0.5, 0.2314], ["N", 0.0, 0.8333, 0.2314], ["N", 1.0, 0.3333, 0.2314], ["H", 0.3333, 1.0, 0.2529], ["H", 0.1667, 0.1667, 0.2529], ["H", 0.3333, 0.5, 0.2529], ["H", 0.5, 0.8333, 0.2529], ["H", 0.6667, 0.6667, 0.2529], ["H", 0.6667, 0.1667, 0.2529], ["H", 0.8333, 0.5, 0.2529], ["H", 0.0, 0.8333, 0.2529], ["H", 1.0, 0.3333, 0.2529], ["N", 0.541, 0.0606, 0.8666], ["N", 0.0472, 0.3479, 0.7886], ["Si", 0.8591, 0.2597, 0.7926], ["Si", 0.8276, 0.2026, 0.675], ["Si", 0.4121, 0.3468, 0.7496], ["N", 0.6353, 0.9499, 0.7208], ["N", 0.1681, 0.7345, 0.6857], ["Al", 0.6535, 0.3067, 0.6994], ["N", 0.1123, 0.2094, 0.882], ["Al", 0.968, 0.6263, 0.7897], ["Si", 0.8539, 0.8315, 0.9013], ["N", 0.5712, 0.6622, 0.7628], ["Si", 0.6319, 0.6405, 0.6385], ["N", 0.9654, 0.504, 0.6274], ["Si", 0.1479, 0.3738, 0.8926], ["N", 0.984, 0.4687, 0.9591], ["N", 0.8295, 0.6792, 0.7706], ["N", 0.1056, 0.7744, 0.8627], ["N", 0.1562, 0.6591, 0.7836], ["Si", 0.4784, 0.4065, 0.8667], ["N", 0.589, 0.4141, 0.7597], ["Al", 0.7887, 0.9385, 0.8472], ["Si", 0.4032, 0.6406, 0.8913], ["Si", 0.6136, 0.9393, 0.6477], ["N", 0.1265, 0.6513, 0.9096], ["N", 0.5996, 0.8416, 0.8459], ["Al", 0.5339, 0.7935, 0.7482], ["N", 0.318, 0.9861, 0.9077], ["Si", 0.7368, 0.1254, 0.7343], ["N", 0.1099, 0.0181, 0.8386], ["N", 0.0198, 0.9922, 0.633], ["N", 0.3661, 0.2267, 0.8668], ["N", 0.6424, 0.4767, 0.8705], ["Si", 0.474, 0.449, 0.6882], ["N", 0.0399, 0.782, 0.7229], ["N", 0.5289, 0.1503, 0.7817], ["N", 0.3373, 0.3902, 0.7776], ["Si", 0.269, 0.7682, 0.6549], ["N", 0.6533, 0.2256, 0.7345], ["N", 0.8742, 0.1564, 0.9611], ["N", 0.2465, 0.6121, 0.6427], ["Al", 0.809, 0.9603, 0.7057], ["N", 0.293, 0.4915, 0.9106], ["Al", 0.21, 0.0088, 0.6457], ["Si", 0.5244, 0.674, 0.8365], ["N", 0.884, 0.9344, 0.7406], ["N", 0.6795, 0.3511, 0.6284], ["Si", 0.024, 0.9765, 0.8082], ["N", 0.3466, 0.1765, 0.7381], ["N", 0.8349, 0.1064, 0.8631], ["Si", 0.9027, 0.788, 0.7388], ["N", 0.7895, 0.3283, 0.8684], ["N", 0.5926, 0.0484, 0.6253], ["Si", 0.0758, 0.4579, 0.6424], ["N", 0.8942, 0.6576, 0.9623], ["N", 0.7269, 0.6932, 0.9174], ["Si", 0.3329, 0.9883, 0.944], ["Si", 0.723, 0.1679, 0.8542], ["Si", 0.4588, 0.8627, 0.7043], ["N", 0.6154, 0.5863, 0.6725], ["N", 0.4842, 0.5411, 0.9567], ["N", 0.4645, 0.9578, 0.9564], ["N", 0.9896, 0.3614, 0.6724], ["N", 0.946, 0.938, 0.964], ["Si", 0.6081, 0.6899, 0.9372], ["Si", 0.316, 0.4989, 0.6432], ["N", 0.7783, 0.6323, 0.6273], ["N", 0.8284, 0.3988, 0.7837], ["Al", 0.9465, 0.4332, 0.8918], ["N", 0.7881, 0.0375, 0.6631], ["N", 0.8539, 0.5644, 0.6785], ["Al", 0.1711, 0.6583, 0.8726], ["N", 0.3751, 0.6211, 0.8115], ["Si", 0.8198, 0.5074, 0.6409], ["Si", 0.6609, 0.3111, 0.7687], ["Si", 0.3482, 0.1579, 0.7029], ["N", 0.4044, 0.7028, 0.7194], ["Si", 0.8954, 0.027, 0.7704], ["Al", 0.2445, 0.476, 0.8388], ["Si", 0.4386, 0.1173, 0.8864], ["Si", 0.3254, 0.5258, 0.7127], ["N", 0.0689, 0.1083, 0.784], ["N", 0.5089, 0.7477, 0.9169], ["Al", 0.0947, 0.4937, 0.7593], ["N", 0.8456, 0.8477, 0.6811], ["N", 0.673, 0.2041, 0.6725], ["Si", 0.8393, 0.9926, 0.9487], ["Si", 0.0096, 0.8366, 0.8502], ["Al", 0.1481, 0.6555, 0.9465], ["Si", 0.7872, 0.7361, 0.802], ["Si", 0.541, 0.2642, 0.9425], ["Si", 0.5692, 0.1862, 0.6407], ["N", 0.8575, 0.9918, 0.9131], ["Si", 0.5439, 0.0239, 0.7996], ["N", 0.7164, 0.1399, 0.8166], ["N", 0.8321, 0.4751, 0.9123], ["N", 0.8683, 0.8428, 0.8647], ["N", 0.6846, 0.8268, 0.6321], ["N", 0.1695, 0.8489, 0.9582], ["Si", 0.9347, 0.1357, 0.8923], ["N", 0.4282, 0.5395, 0.8619], ["N", 0.6812, 0.3702, 0.9611], ["Si", 0.4665, 0.5597, 0.7895], ["N", 0.8412, 0.9173, 0.8026], ["N", 0.1589, 0.3719, 0.6279], ["N", 0.6546, 0.8483, 0.9597], ["N", 0.9756, 0.4929, 0.7248], ["N", 0.165, 0.4282, 0.7278], ["Si", 0.9942, 0.8252, 0.9489], ["Si", 0.7774, 0.6705, 0.6866], ["N", 0.2199, 0.0237, 0.6857], ["N", 0.3579, 0.7362, 0.8698], ["Al", 0.1408, 0.8258, 0.9004], ["N", 0.9575, 0.7746, 0.8147], ["Si", 0.8647, 0.9329, 0.6498], ["Si", 0.4713, 0.8891, 0.8535], ["N", 0.4018, 0.8993, 0.8215], ["Si", 0.0038, 0.626, 0.7025], ["N", 0.3878, 0.1549, 0.9582], ["N", 0.3217, 0.6657, 0.9593], ["Si", 0.3336, 0.761, 0.7966], ["N", 0.8733, 0.1925, 0.7104], ["N", 0.6156, 0.624, 0.8143], ["N", 0.8136, 0.125, 0.7659], ["N", 0.4374, 0.4625, 0.7229], ["Si", 0.1655, 0.2864, 0.7939], ["N", 0.119, 0.4687, 0.8659], ["Si", 0.4831, 0.8203, 0.9468], ["Si", 0.2003, 0.88, 0.7051], ["N", 0.9892, 0.3038, 0.9115], ["Si", 0.8412, 0.4978, 0.9469], ["N", 0.3934, 0.1481, 0.6324], ["N", 0.4778, 0.875, 0.7751], ["N", 0.3353, 0.4684, 0.6778], ["N", 0.2126, 0.3022, 0.8285], ["Si", 0.1982, 0.1833, 0.854], ["Si", 0.0007, 0.318, 0.9488], ["Al", 0.4468, 0.082, 0.7472], ["N", 0.2117, 0.8485, 0.6325], ["N", 0.5578, 0.2512, 0.9079], ["N", 0.4677, 0.5452, 0.6248], ["N", 0.3727, 0.9507, 0.7184], ["Si", 0.3174, 0.5063, 0.9471], ["N", 0.4577, 0.8597, 0.6679], ["N", 0.4881, 0.2993, 0.6883], ["Si", 0.7021, 0.3895, 0.8889], ["Si", 0.6655, 0.587, 0.7508], ["Si", 0.0147, 0.3745, 0.709], ["N", 0.0072, 0.8532, 0.9143], ["N", 0.7589, 0.6577, 0.7216], ["N", 0.1686, 0.3655, 0.9601]]}, "definitions": "The barrier for holes is the channel's valence edge less the insulator's, and that for electrons is the insulator's conduction edge less the channel's. By our own rule, the glass's valence edge passes over one filled level for every 20 anions, which in oxides usually puts it 0.2 to 0.7 eV under the highest, and with nitrogen can put it further. Its conduction edge passes over up to as many empty levels that are spread over fewer than ten atoms.", "run_times": ["r²SCAN and HSE06 on the channel's crystal (4 atoms): 11 s on 16 vCPUs (Intel Xeon).", "melt, quench and vibrations of the glass with PET-MAD, 6 runs (136 atoms): 3,605 to 3,691 s each on 4 vCPUs (AMD EPYC).", "r²SCAN relaxation of the glass in the DFT code, 5 runs (136 atoms): 85 to 642 s each on 16 vCPUs (AMD EPYC, Intel Xeon).", "levels of the glass in the DFT code, once with HSE06 and twice with dielectric-dependent PBE0, 5 runs (136 atoms): 170 to 253 s each on 16 vCPUs (AMD EPYC).", "r²SCAN relaxation of the glass in the DFT code, with no result: 170 s on 16 vCPUs (AMD EPYC).", "melt and quench of the insulator on the channel with PET-MAD, 10 runs (319 atoms): 1,586 to 2,080 s each on 16 vCPUs (AMD EPYC).", "r²SCAN relaxation of the stack in the DFT code, 10 runs (409 atoms): 298 to 858 s each on 16 vCPUs (Intel Xeon)."]}